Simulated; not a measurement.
{"property": "core-level binding energies and their shifts (XPS)", "surface": "Mo(110), with half a layer of O in threefold hollows (2×1)", "species": "HexSH (hexanethiol), adsorbed whole. Its S is bonded to 2 Mo of the surface.", "structure_from": "r²SCAN+rVV10 in our DFT code relaxed it, after a search with a learned potential. It's the lowest structure found in which the adsorbate stays whole, but the search also met a lower product of a reaction. In that functional it lies at -1.63 eV from the clean slab and the free adsorbate.", "series": ["Core levels after adsorption of H2S and the thiols, RSH, on Mo(110), with half a layer of O in threefold hollows (2×1), changing the group R", "Core levels after adsorption of HexSH on metals with adsorbed O, changing the metal, with its usual cover of O", "Core levels after adsorption of HexSH on the metals, nitrides and oxides that meet in selective deposition, changing the surface"], "slab": "The slab was cut from the bulk crystal, with 4 atomic layers. The lowest 2 are held at the bulk's places. Here its cell has 64 Mo, 8 O, 6 C, S and 14 H in all, on 1.12 nm², which makes 0.89 of the added species per nm². The pattern of O is borrowed from W(110).", "definition": "A binding energy is the energy that takes one electron out of that atom's core shell, with the other electrons relaxed and the nuclei held, as in the main line of an X-ray photoelectron spectrum (XPS). It counts from the Fermi level. For a shift from a gas, the clean face's work function is added. A shift is this line less the other, so that a positive one is a higher binding energy. Its initial-state part is the change in the depth of the shell's Kohn–Sham level without a hole, and its final-state part is the rest, which is negative where the hole is better screened. Satellites, multiplets and vibrations are left out.", "method": "Plane-wave PAW DFT in VASP 6.6.1, in r²SCAN, RPBE and PBEsol, all on that one structure, with a cutoff of 450 eV, real-space projectors, Gaussian smearing of 0.15 eV, a Γ-centred 3×3 mesh, and the Coulomb kernel cut off across the vacuum. The PAW files are Mo_sv, O, C, S_GW and H. Each energy is the difference of two self-consistent total energies, with and without the hole (ΔSCF). The hole is spherical and has no spin, and the rest of the core is frozen. The runs have no spin. The electron goes to the Fermi level. Our own classical correction, for a charge and its mirror image with the calculated dipole, takes out the repulsion of the hole's periodic images. Charges are Bader's, from critic2, and count the hole's own. They're only a rough guide to a shift, since a hole makes its atom's basin swell, and the border between two atoms of one element moves easily. So a species' gain of Bader electrons overstates what the hole draws from the slab, most of all where its atom is bonded to the surface. A bond here is a distance within about 0.4 Å of the sum of two covalent radii.", "scale": "The calculation gives only differences, so each functional is made to match one measured line of each element, which no shift depends on: S 2p3/2 at 170.2 eV in H2S gas (as given by Jolly, 1980); C 1s at 290.84 eV in CH4 gas (as given by Wang and Chong, 2025); Mo 3d5/2 at 227.9 eV from the Fermi level in molybdenum (as given by the X-Ray Data Booklet).", "known_errors": "Our lab check was on faces of metals, clean and with atoms or small molecules. r²SCAN missed 19 measured shifts of the substrate's own top atoms by 0.07 eV on average, or 20% of their mean size (RPBE by 0.06 eV and PBEsol by 0.06 eV), and by 0.1 at most, and had the right sign in 15 of the 15 of 0.2 eV or more. It missed 34 binding energies by 0.20 eV on average, or 0.05% (RPBE by 0.26 eV and PBEsol by 0.27 eV), and by 0.7 at most. In a change of those from one species or surface to another it missed by 0.29 eV, or 23% of the changes' mean size. That met our own marks. It had no case like this one, with such a species on this sort of substrate, so these values' errors may be larger. On the molecules by which we chose the PAW files, r²SCAN's shifts differed on average from those of all-electron PySCF, whose whole core relaxes, by 0.29 eV for S (6%; 6 molecules; 0.05 eV in the final-state part alone), 0.05 eV for C (1%; 10 molecules; 0.03 eV in the final-state part alone) and 0.17 eV for Mo (3%; 4 molecules; 0.04 eV in the final-state part alone). In tests on Al, Cu or Ru, a line moved by 0.02 eV on average and 0.07 at most with the holes twice as far apart, at the same coverage (6 holes, in PBEsol); by 0.01 eV on average and 0.02 at most with a finer k-mesh (6 holes, in PBEsol); by 0.04 eV on average and 0.14 at most with a cutoff of 600 eV and exact projectors (6 holes, in r²SCAN). At the top of a tall species the holes' distance moved one by 0.11 eV. No thicker slab of a metal was tested. No shift of a surface species from a free molecule was checked against measurements, and such a one also has the error of the face's vacuum level. The lines are for this coverage, and include the field of the species in the other cells. In three PBEsol tests outside metals, a quarter of the coverage moved a line by 0.14 to 0.37 eV, or 14 to 27% of the species' change to the vacuum level. A line also depends on its structure: bonds 0.02 Å shorter moved one molecule's Hf 4f by 0.22 eV.", "substrate": {"about": "Its own lines are of a hole in a supercell of 64 atoms of the bulk crystal, at the slab's calculated lattice. The scales' crystals have lattices of their own, so even a pure metal's line can differ a little from the one that sets its scale.", "binding_energy_eV": {"Mo 3d5/2": {"r²SCAN": 227.9, "RPBE": 227.9, "PBEsol": 227.9}}, "clean_face's_work_function_eV": {"r²SCAN": 5.09, "RPBE": 4.9, "PBEsol": 5.16}, "work_function_with_the_species_in_r²SCAN_eV": 3.95}, "lines": [{"line": "S 2p3/2", "atom": "S1", "which_is": "S in HexSH, bonded to H and C, and to 2 Mo of the surface", "atoms_like_it_with_itself": 1, "bond_lengths_ang": {"H": [1.35], "C": [1.84], "surface Mo": [2.43, 2.51]}, "height_over_the_clean_face's_outermost_heavy_atom_ang": 1.0, "binding_energy_eV": {"r²SCAN": 163.9, "RPBE": 163.89, "PBEsol": 163.9}, "in_r²SCAN": {"bader_charge_without_and_with_the_hole_e": [-0.11, -0.27], "species'_gain_of_bader_electrons_with_the_hole": 0.73, "correction_for_the_hole's_images_already_included_eV": -0.01}}, {"line": "C 1s", "atom": "C2", "which_is": "C in HexSH, bonded to 2 H, C and S", "atoms_like_it_with_itself": 1, "bond_lengths_ang": {"H": [1.09, 1.09], "C": [1.52], "S": [1.84]}, "height_over_the_clean_face's_outermost_heavy_atom_ang": 2.4, "binding_energy_eV": {"r²SCAN": 285.15, "RPBE": 285.14, "PBEsol": 285.15}, "in_r²SCAN": {"bader_charge_without_and_with_the_hole_e": [-0.11, -1.09], "species'_gain_of_bader_electrons_with_the_hole": 0.68, "correction_for_the_hole's_images_already_included_eV": -0.05}}, {"line": "C 1s", "atom": "C3", "which_is": "C in HexSH, bonded to 3 H and C", "atoms_like_it_with_itself": 1, "bond_lengths_ang": {"H": [1.09, 1.09, 1.1], "C": [1.52]}, "height_over_the_clean_face's_outermost_heavy_atom_ang": 2.5, "doubt": "With a hole in every cell the work function is under 2 eV, so the species probably draws too many electrons. In one such test, putting the holes twice as far apart cut those by 30%, and the line by 0.11 eV.", "binding_energy_eV": {"r²SCAN": 284.45, "RPBE": 284.51, "PBEsol": 284.38}, "in_r²SCAN": {"bader_charge_without_and_with_the_hole_e": [0.11, -1.12], "species'_gain_of_bader_electrons_with_the_hole": 0.27, "correction_for_the_hole's_images_already_included_eV": -0.17}}, {"line": "C 1s", "atom": "C4", "which_is": "C in HexSH, bonded to 2 H and 2 C", "atoms_like_it_with_itself": 3, "bond_lengths_ang": {"H": [1.1, 1.1], "C": [1.52, 1.52]}, "height_over_the_clean_face's_outermost_heavy_atom_ang": 2.6, "doubt": "With a hole in every cell the work function is under 2 eV, so the species probably draws too many electrons. In one such test, putting the holes twice as far apart cut those by 30%, and the line by 0.11 eV.", "binding_energy_eV": {"r²SCAN": 284.58, "RPBE": 284.64, "PBEsol": 284.55}, "in_r²SCAN": {"bader_charge_without_and_with_the_hole_e": [0.1, -1.06], "species'_gain_of_bader_electrons_with_the_hole": 0.3, "range_of_the_like_atoms'_initial-state_shifts_from_this_one_eV": [-0.06, 0.16], "correction_for_the_hole's_images_already_included_eV": -0.18}}, {"line": "C 1s", "atom": "C5", "which_is": "C in HexSH, bonded to 2 H and 2 C", "atoms_like_it_with_itself": 1, "bond_lengths_ang": {"H": [1.1, 1.1], "C": [1.52, 1.53]}, "height_over_the_clean_face's_outermost_heavy_atom_ang": 3.5, "doubt": "With a hole in every cell the work function is under 2 eV, so the species probably draws too many electrons. In one such test, putting the holes twice as far apart cut those by 30%, and the line by 0.11 eV.", "binding_energy_eV": {"r²SCAN": 285.46, "RPBE": 285.53, "PBEsol": 285.45}, "in_r²SCAN": {"bader_charge_without_and_with_the_hole_e": [0.04, -1.05], "species'_gain_of_bader_electrons_with_the_hole": 0.46, "correction_for_the_hole's_images_already_included_eV": -0.24}}, {"line": "Mo 3d5/2", "atom": "Mo6", "which_is": "surface Mo bonded to 2 O and 10 Mo, and to S of the species", "atoms_like_it_with_itself": 1, "bond_lengths_ang": {"O": [2.05, 2.1], "Mo": "2.64 to 3.20", "species S": [2.51]}, "height_over_the_clean_face's_outermost_heavy_atom_ang": -1.0, "binding_energy_eV": {"r²SCAN": 228.37, "RPBE": 228.32, "PBEsol": 228.32}, "shifts": [{"from": "the substrate's own line", "eV": {"r²SCAN": 0.47, "RPBE": 0.43, "PBEsol": 0.43}, "initial-state_part_in_r²SCAN_eV": 0.55, "final-state_part_in_r²SCAN_eV": -0.08}], "in_r²SCAN": {"bader_charge_without_and_with_the_hole_e": [0.7, 0.23], "correction_for_the_hole's_images_already_included_eV": 0.0}}, {"line": "Mo 3d5/2", "atom": "Mo7", "which_is": "surface Mo bonded to O and 10 Mo, and to S of the species", "atoms_like_it_with_itself": 1, "bond_lengths_ang": {"O": [2.08], "Mo": "2.64 to 3.20", "species S": [2.43]}, "height_over_the_clean_face's_outermost_heavy_atom_ang": -1.1, "binding_energy_eV": {"r²SCAN": 228.12, "RPBE": 228.07, "PBEsol": 228.07}, "shifts": [{"from": "the substrate's own line", "eV": {"r²SCAN": 0.22, "RPBE": 0.18, "PBEsol": 0.17}, "initial-state_part_in_r²SCAN_eV": 0.34, "final-state_part_in_r²SCAN_eV": -0.12}], "in_r²SCAN": {"bader_charge_without_and_with_the_hole_e": [0.49, 0.04], "correction_for_the_hole's_images_already_included_eV": 0.0}}], "agreement_of_the_functionals": {"shifts_whose_sign_they_agree_on": 2, "shifts_whose_sign_they_disagree_on": 0, "their_mean_span": "0.05 eV, or 13% of the shifts' mean size"}, "clean_face's_top_atoms'_binding_energies_in_r²SCAN_eV": ["Mo bonded to 2 O and 10 Mo, 1.1 Å deep: 228.29", "Mo bonded to O and 10 Mo, 1.2 Å deep: 228.05", "Mo bonded to 14 Mo, 3.4 Å deep: 228.01"], "structure": {"about": "In Å, with z along the outward normal. The atoms with lines are numbered, and the rest of the species and the slab's nearest atoms follow.", "cell_ang": [[10.891, 0.0, 0.0], [-3.63, 10.268, 0.0], [0.0, 0.0, 23.0]], "atoms": ["S1 0.00 0.00 0.00", "C2 0.17 -1.23 1.35", "C3 -4.14 -4.72 1.49", "C4 -3.92 -3.22 1.59", "C5 -0.83 -1.00 2.48", "Mo6 -1.42 -0.18 -2.06", "Mo7 1.22 -0.13 -2.10", "C -2.50 -2.85 1.98", "C -2.27 -1.35 2.13", "H -5.15 -4.96 1.17", "H -3.95 -5.21 2.45", "H -3.44 -5.16 0.77", "H -4.63 -2.78 2.31", "H -4.16 -2.74 0.63", "H -2.24 -3.35 2.93", "H -1.82 -3.27 1.22", "H -2.92 -0.97 2.92", "H -2.57 -0.84 1.21", "H -0.49 -1.60 3.33", "H -0.76 0.05 2.81", "H 1.21 -1.16 1.68", "H 0.03 -2.19 0.85", "H 0.14 1.14 0.72", "O -2.92 0.75 -1.01", "O 2.73 0.76 -0.98", "O -1.99 -1.91 -1.02", "O -6.49 -4.42 -1.01", "O -1.04 -4.41 -1.02", "Mo 2.09 -2.67 -2.19", "Mo -2.34 2.36 -2.14", "Mo 2.20 1.11 -4.36", "Mo -0.53 -2.79 -2.15", "Mo 0.35 -1.44 -4.38", "Mo -0.54 1.10 -4.37", "Mo -2.36 -1.47 -4.37", "Mo 0.27 2.49 -2.23", "Mo 4.05 -0.22 -2.15", "Mo -4.27 -0.10 -2.22", "Mo -3.37 -2.67 -2.24", "O 1.70 3.28 -1.02", "O 3.52 -1.85 -1.01", "Mo -2.45 -5.24 -2.20", "Mo 3.12 2.35 -2.16", "Mo -3.25 1.10 -4.35", "Mo 3.08 -1.45 -4.34", "Mo -5.96 -2.79 -2.14", "Mo -5.05 -5.36 -2.14"]}, "run_times": ["the ground state of a slab in VASP, in PBEsol and then RPBE and then r²SCAN (93 atoms): 3,580 s on 16 vCPUs (AMD EPYC).", "a core hole of a slab in VASP, in PBEsol and then RPBE and then r²SCAN, 7 runs (93 atoms): 2,656 to 5,024 s each on 16 vCPUs (AMD EPYC, Intel Xeon)."]}